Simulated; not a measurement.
{"formula": "Pt2SeS3", "space_group": "C2/m", "property": "lattice thermal conductivity", "of": {"temperature_K": 600}, "method": {"name": "the phonons' Boltzmann equation with three-phonon, four-phonon and isotope scattering, and wave-like tunnelling between branches, on forces from r²SCAN+rVV10", "program": "The DFT code, phono3py 4.13 and FourPhonon 1.3, with our own scripts for the force constants", "known_error": "In our test of r²SCAN+rVV10 near 300 K on 14 crystals of layers or chains, and none of molecules, it was typically a factor of 1.4 from the measured value, and mostly too high."}, "notes": ["Se and S are ordered here on sites with like surroundings, over which a real sample may mix them at random. The conductivity is the ordered model's. Scattering by disorder is left out, so the disordered alloy's may be several times lower, above all where it mixes unlike masses.", "The conductivity is a mean over directions, for the perfect lattice as it is at 0 K, whether or not that survives to this temperature.", "The force constants were fitted to the forces in 118 randomly displaced supercells, with Born charges found by perturbation theory with r²SCAN.", "Across weak bonds the value is the least sure: in three layered crystals, other random supercells moved it by 11 to 24%, and the ratio of the best direction to the worst by up to 37%.", "The strongest bonds set the cubic forces' share, which says little of a loosely held atom.", "The carriers' medians are weighted by the heat that each mode carries, and that of the free path needn't be the product of the other two. These medians follow whichever modes still carry the heat, so more scattering can raise them.", "The carriers' speed along a direction is only its part that way, and the figures that name no direction are of the mean.", "Branches are counted from the lowest at each wavevector.", "The phonons' mesh has 850 wavevectors, and a listed mode's share of the heat is that of all its equivalent wavevectors together. The modes nearest Γ also stand for the longer waves that the mesh misses, so their shares, and those of the lowest frequencies, depend on the mesh.", "Tunnelling between branches is in the conductivity, and is left out of the shares of the heat and of the medians.", "The grains' walls are taken to scatter every phonon. The values by axis within one grain include tunnelling.", "An element's sites are numbered in the order in which the structure lists them.", "Wavevectors q are in the reciprocal axes of the conventional cell.", "The values leave out spin–orbit coupling."], "caution": "The crystal's structure or ground state is in some doubt; see the notes after the results.", "values": {"conductivity_W_per_m_K": 29, "conductivity_by_axis_W_per_m_K": {"a": 17, "b": 49, "c": 38}, "principal_conductivities_W_per_m_K": [1.0, 38, 49], "isotopically_pure_conductivity_W_per_m_K": 30, "conductivity_in_100_nm_grains_W_per_m_K": 14, "conductivity_by_axis_within_one_100_nm_grain_W_per_m_K": {"a": 8.3, "b": 24, "c": 18}, "frequency_below_which_heat_is_carried_in_100_nm_grains_cm-1": {"50%": 81, "90%": 134}, "percent_of_heat_by_the_lowest_three_branches_in_100_nm_grains": 32, "lattice_thermal_diffusivity_mm2_per_s": 15, "isochoric_heat_capacity_MJ_per_m3_K": 1.94, "heat_carriers": {"median_free_path_nm": 100, "median_speed_km_per_s": 2.8, "median_lifetime_ps": 30, "percent_of_heat_capacity_that_carries_half_the_heat": 3.5}, "heat_carriers_along_the_best_direction": {"median_speed_km_per_s": 2.4, "median_lifetime_ps": 28, "percent_of_heat_capacity_that_carries_half_the_heat": 2.7}, "heat_carriers_along_the_worst_direction": {"median_speed_km_per_s": 0.98, "median_lifetime_ps": 52, "percent_of_heat_capacity_that_carries_half_the_heat": 0.2}, "frequency_below_which_heat_is_carried_cm-1": {"50%": 71, "90%": 120}, "percent_of_heat_by_frequency_cm-1": {"0 to 40": 24, "40 to 60": 17, "60 to 80": 21, "80 to 100": 15, "100 to 120": 13, "120 to 140": 5, "over 140": 5}, "percent_of_heat_by_branch": {"1": 8, "2": 14, "3": 20, "4": 10, "5": 15, "6": 8, "7 to 36": 26}, "modes_that_carry_the_most_heat": [{"branch": 3, "at": "q = (1/5, 1/17, 0)", "equivalent_wavevectors": 4, "frequency_cm-1": 27, "speed_km_per_s": 4.4, "lifetime_ps": 170, "percent_of_heat": 1.7}, {"branch": 3, "at": "q = (0, 1/17, 0)", "equivalent_wavevectors": 2, "frequency_cm-1": 26, "speed_km_per_s": 4.7, "lifetime_ps": 270, "percent_of_heat": 1.7}, {"branch": 3, "at": "q = (1/5, 1/17, −1/5)", "equivalent_wavevectors": 4, "frequency_cm-1": 36, "speed_km_per_s": 4.6, "lifetime_ps": 110, "percent_of_heat": 1.2}, {"branch": 3, "at": "q = (1/5, 0, −1/5)", "equivalent_wavevectors": 2, "frequency_cm-1": 25, "speed_km_per_s": 4.7, "lifetime_ps": 180, "percent_of_heat": 1.1}, {"branch": 3, "at": "q = (0, 0, 1/5)", "equivalent_wavevectors": 2, "frequency_cm-1": 26, "speed_km_per_s": 4.5, "lifetime_ps": 190, "percent_of_heat": 1.1}, {"branch": 3, "at": "q = (2/5, 1/17, −1/5)", "equivalent_wavevectors": 4, "frequency_cm-1": 37, "speed_km_per_s": 4.5, "lifetime_ps": 110, "percent_of_heat": 0.9}, {"branch": 3, "at": "q = (0, 1/17, 1/5)", "equivalent_wavevectors": 4, "frequency_cm-1": 36, "speed_km_per_s": 4.5, "lifetime_ps": 88, "percent_of_heat": 0.9}, {"branch": 3, "at": "q = (2/5, 0, −1/5)", "equivalent_wavevectors": 2, "frequency_cm-1": 26, "speed_km_per_s": 4.3, "lifetime_ps": 160, "percent_of_heat": 0.7}], "heat_capacity_weighted_anharmonic_linewidth_percent_of_frequency": 0.83, "cubic_forces_at_classical_thermal_displacements_percent_of_harmonic": 19, "four_phonon_percent_of_heat_carrying_phonons_scattering": 12, "tunnelling_percent_of_conductivity": 1}, "structure": {"cell": {"a": 15.162, "b": 3.567, "c": 12.349, "beta": 131.97}, "sites": [["Pt", "4i", 0.2466, 0, 0.121], ["Pt", "4i", 0.2524, 0, 0.625], ["Se", "4i", 0.1252, 0, 0.1906], ["S", "4i", 0.1465, 0, 0.7059], ["S", "4i", 0.3602, 0, 0.5471], ["S", "4i", 0.3606, 0, 0.0514]], "relaxed_in": "r²SCAN+rVV10", "starting_structure": "a calculated one from the Alexandria database"}, "ground_state": {"method": "r²SCAN+rVV10", "program": "dft", "energy_above_hull_meV_per_atom": 17, "magnetic_order": "none"}, "notes_on_the_results": {"notes": ["The direction of the lowest principal value lies along the normal to b and c.", "The conductivity would be 19% higher without four-phonon scattering, and 16% lower in the relaxation-time approximation.", "Our own correction for the longest sound waves, which phono3py's mesh samples poorly, gives 5% of the conductivity.", "By the fitted force constants, the lowest optical mode at Γ is 52 cm⁻¹, with 70% of its kinetic energy on Pt (37% on Pt1 and 33% on Pt2) and 21% on S; and the lowest mode of the waves that double the cell, at the zone-boundary point q = (1, 0, 0), is 18 cm⁻¹, moving the atoms mostly along c, with 70% of its kinetic energy on Pt (36% on Pt1 and 35% on Pt2), 18% on S and 12% on Se. Under 40 cm⁻¹ the fit can be off by tens of cm⁻¹, and can hide a weak instability. A mode can be low because its atoms are heavy, so these shares needn't show which atom is held most loosely.", "A separate calculation of its harmonic spectrum, by frozen waves, found no imaginary mode at its own wavevectors.", "The remaining notes are on the crystal's structure and ground state.", "At its size, the gap in r²SCAN+rVV10 is typically 20 to 40% too narrow, by our tests, and can be under half the real one."]}, "run_times": {"this_property": ["Drawing of randomly displaced supercells: 1 s on 4 vCPUs (AMD EPYC).", "r²SCAN+rVV10 single point, 122 runs: from 7 s (36 atoms, 2×2×2 k-mesh) to 36 s (60 atoms, 18 k-points) on 16 vCPUs, summing to 30 min.", "r²SCAN DFPT permittivity and Born charges with their ground state (12 atoms, 96 k-points, further k-points of its own for the field's response): 88 s on 16 vCPUs (AMD EPYC).", "phono3py and FourPhonon, phonon Boltzmann transport with three-phonon scattering and randomly sampled four-phonon processes, after a fit of force constants to given forces (12 atoms, 850 three-phonon q-points): 9.9 min on 16 vCPUs (AMD EPYC).", "Together these used 11 vCPU-hours."]}}